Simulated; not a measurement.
{"formula": "BeSiAsP", "space_group": "I2_12_12_1", "property": "point defect", "of": {"defect": "Nb on Si's site"}, "method": {"name": "HSE06 supercell at one k-point, with the atoms held where r²SCAN left them after a search in PBEsol, and corrected for its size", "program": "VASP 6.6.1, with our DFT code for the band gap and the permittivities, and pydefect 0.10.1 for the correction"}, "notes": ["Charges from +1 to −3 were calculated, in a supercell of 48 atoms whose images lie 9.8 Å apart. There, at one mean-value k-point, away from Γ, VASP relaxed 21 defect structures with PBEsol, and then, with r²SCAN, the best at each charge that the defect held. A relaxation stops, often at its first step in the second functional, once it is predicted to gain under 4 meV more in the first or 8 meV in the second, and that gain is counted. One that runs out of steps may have up to 50 meV left. The size correction (after Kumagai and Oba) uses a static permittivity of 10.1 to 10.5 by axis.", "Where Nb has a partly filled d or f shell, its levels are less sure, since its structures and spins come from semilocal functionals, and a hybrid too can misplace such a shell.", "Each charge's spin was chosen at a k-point that splits degenerate levels, and in PBEsol unless another came close there, so a higher one may be the true one. Only the nearest neighbours are listed, so longer bonds may be left out.", "The remaining notes are on the crystal's structure and ground state.", "The gap in r²SCAN is typically 20 to 30% too narrow, by our tests."], "caution": "Some of these results are doubtful; see the notes after them.", "values": {"host_band_gap_eV": 1.53, "stable_charges": [1, 0, -1], "transition_levels": [{"charges": "+1/0", "above_valence_band_eV": 0.4, "below_conduction_band_eV": 1.12}, {"charges": "0/-1", "above_valence_band_eV": 1.29, "below_conduction_band_eV": 0.24}]}, "structure": {"cell": {"a": 5.221, "b": 5.233, "c": 10.416}, "sites": [["Be", "4c", 0, 0.25, 0.119], ["Si", "4c", 0, 0.25, 0.6213], ["As", "4a", 0.7692, 0, 0.25], ["P", "4b", 0.25, 0.0107, 0]], "relaxed_in": "r²SCAN", "starting_structure": "a calculated one from the Open Quantum Materials Database"}, "ground_state": {"method": "r²SCAN", "program": "our DFT code", "energy_above_hull_meV_per_atom": 8, "magnetic_order": "none"}, "notes_on_the_results": {"notes": ["VASP then ran HSE06 on three of the defect's structures and on the perfect cell, with the atoms held. Those are the states that were stable in r²SCAN or might become so, with any other spin that lay lowest in PBEsol but that neither of the two could hold, and the hybrid hasn't tested any other charge. The valence-band top is the perfect cell's highest level, moved by r²SCAN's step from its k-point to the true top, and the gap of 1.5 eV is HSE06's by our DFT code.", "As the Fermi level rises through the gap, the defect's charge goes from +1 to 0, then −1. (+1/0) lies 0.40 eV above the valence-band top and 1.12 eV below the conduction-band bottom. (0/−1) lies 1.29 eV above the valence-band top and 0.24 eV below the conduction-band bottom.", "Counting from the valence-band top, the study from r²SCAN's energies, in the same gap, has (+1/0) at 0.55 eV; (0/−1) at 1.34 eV.", "At a charge of +1, it has 2 P at 2.41 Å and 2 As at 2.47 Å, where Si had 2 P at 2.27 Å and 2 As at 2.34 Å. At a charge of 0, with one unpaired electron and 83% of the atoms' spin on one Nb, it has 2 P at 2.41 Å and 2 As at 2.48 Å, where Si had 2 P at 2.27 Å and 2 As at 2.34 Å. At a charge of −1, with two unpaired electrons and 85% of the atoms' spin on one Nb, it has 2 P at 2.43 Å and 2 As at 2.50 Å, where Si had 2 P at 2.27 Å and 2 As at 2.34 Å.", "Another form of this crystal is 5 meV per atom lower, so this one may be unstable to a distortion that this supercell can't hold."], "on_the_method": {"known_error": "Twenty donors' levels were 0.13 eV from measured ones on average, but the eight deeper than 0.1 eV were 0.3 off and the worst 1.2."}}, "run_times": {"this_property": ["Our DFT code, r²SCAN single point (8 atoms, 72 k-points): 6 s on 4 vCPUs (AMD EPYC).", "Our DFT code, HSE06 single point with band energies, 2 runs (8 atoms, 5×5×5 k-mesh): 47 s (bands at 2 k-points) and 49 s (bands at 1 k-point) on 16 vCPUs (AMD EPYC).", "Our DFT code, r²SCAN single point with band energies (8 atoms, 128 k-points, bands at 4 k-points): 9 s on 4 vCPUs (AMD EPYC).", "Our DFT code, r²SCAN DFPT Γ-point phonons, permittivity and Born charges with their ground state (8 atoms, 144 k-points, 9×9×9 k-mesh for the density and further k-points of its own for the field's response): 36 s on 16 vCPUs (AMD EPYC).", "pydefect, finite-size charge corrections, 26 runs: 2 to 3 s each on 4 vCPUs (AMD EPYC), summing to 54 s.", "Its runs, timed or not, include those on the perfect crystal, and the semilocal search for the defect's structures."]}}